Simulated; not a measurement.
{"material": "amorphous Al₇₂Si₂₂Ba₆ oxide", "nominal_atomic_percent": {"Al": 27.91, "Ba": 2.33, "O": 61.24, "Si": 8.53}, "how_its_cells_were_made": "The learned potential PET-MAD-S 1.6 cooled 6 melts of about 100 atoms (starting temperature 3800 to 4300 K) at 84 to 95 K/ps, with its pressure corrected to DFT's, to 45% of their starting temperature, and then to 300 K in a few ps. VASP, in r²SCAN+rVV10 without spin, then relaxed each glass's atoms and volume at 0 K. Springs kept the hot anions from pairing. So fast a quench leaves more disorder than a real glass has, and the composition may really crystallise or unmix.", "cell": "Number 6 of 6. One cell's values scatter about the glass's.", "atoms_in_the_cell": {"Al": 28, "Ba": 3, "O": 61, "Si": 8}, "structure": {"method": "A learned potential's quench, last relaxed in r²SCAN+rVV10 by our DFT code.", "cubic_cell_side_angstrom": 10.698, "positions_angstrom": {"Al": [[2.52, 1.46, 5.92], [4.26, 8.66, 4.11], [9.77, 3.68, 1.57], [3.09, 9.17, 6.76], [4.24, 4.92, 9.15], [2.37, 2.48, 8.92], [2.98, 8.1, 0.99], [1.74, 6.9, 5.19], [0.31, 1.36, 10.37], [9.56, 2.75, 7.69], [4.8, 3.33, 6.25], [10.11, 2.84, 4.13], [7.32, 8.48, 4.64], [4.73, 7.98, 9.26], [0.86, 4.52, 9.81], [6.02, 9.62, 7.41], [1.04, 4.13, 6.82], [3.24, 0.07, 9.62], [8.43, 2.42, 10.09], [4.6, 5.9, 1.16], [6.77, 4.43, 7.86], [7.63, 7.39, 7.5], [9.8, 7.22, 9.53], [2.01, 6.61, 8.2], [3.86, 10.45, 1.96], [5.13, 0.42, 5.12], [1.04, 6.24, 1.52], [3.89, 2.77, 0.76]], "Ba": [[6.98, 5.15, 3.97], [7.26, 8.55, 1.22], [10.47, 9.95, 7.31]], "O": [[6.83, 1.05, 4.93], [3.82, 1.82, 9.84], [4.39, 10.53, 3.72], [7.52, 1.31, 2.33], [8.05, 3.35, 8.49], [6.45, 0.62, 7.44], [3.04, 3.65, 2.59], [9.71, 8.72, 10.49], [4.17, 9.58, 8.52], [8.45, 6.44, 10.3], [1.9, 8.28, 7.71], [4.21, 4.27, 4.97], [1.38, 2.84, 10.35], [4.63, 5.66, 2.9], [0.46, 10.68, 0.76], [2.15, 5.69, 3.99], [7.35, 8.8, 6.37], [8.81, 1.57, 6.61], [9.44, 1.22, 4.14], [4.23, 4.44, 0.16], [7.12, 1.33, 10.45], [9.03, 3.86, 3.18], [0.69, 6.36, 9.39], [2.48, 4.48, 8.89], [3.8, 6.62, 8.64], [4.65, 7.59, 0.27], [5.41, 2.5, 1.54], [7.19, 5.83, 6.89], [4.83, 9.65, 6.07], [9.8, 1.52, 8.99], [4.93, 4.04, 7.8], [2.17, 2.73, 7.1], [9.97, 8.92, 2.46], [2.76, 6.3, 1.2], [9.26, 7.68, 7.96], [6.28, 5.21, 9.44], [0.01, 3.99, 8.27], [1.17, 8.04, 0.97], [6.46, 5.94, 1.23], [1.6, 5.8, 6.62], [5.83, 7.92, 4.0], [8.13, 4.0, 0.43], [7.77, 9.82, 3.66], [0.35, 7.92, 4.82], [6.62, 3.15, 6.29], [3.13, 8.01, 5.33], [4.29, 1.7, 5.92], [0.54, 2.87, 2.67], [2.89, 1.38, 1.79], [10.54, 6.4, 2.75], [2.16, 10.57, 6.35], [0.19, 4.88, 0.73], [9.73, 2.22, 0.61], [5.51, 10.59, 1.26], [10.52, 3.39, 5.79], [6.34, 8.23, 8.56], [3.43, 8.72, 2.55], [1.7, 0.72, 9.04], [8.55, 7.35, 4.11], [2.02, 1.84, 4.34], [3.16, 9.8, 0.35]], "Si": [[10.05, 7.67, 3.57], [2.06, 2.34, 2.85], [10.69, 9.19, 1.0], [6.37, 1.29, 1.17], [8.02, 0.68, 3.7], [7.25, 1.63, 6.48], [3.47, 4.86, 3.65], [7.34, 5.34, 0.0]]}}, "density": {"method": "The volume that VASP's r²SCAN+rVV10 gave after the learned potential's quench.", "known_error": "It was 4% from the measured density (root mean square) in 45 oxide glasses and dense films.", "g_per_cm3": 3.21}, "thermal_conductivity": {"method": "Calculated by the harmonic theory of Allen and Feldman, in r²SCAN+rVV10 without spin, by our plane-wave PAW DFT code. That relaxed the cell's atoms again at its volume, to 0.003 eV/Å, and found its force constants by perturbation theory, at 500 eV and Γ. They were interpolated to 4×4×4 wavevectors, with the long-ranged forces of the Born charges. A mode's diffusivity sums its couplings to the others by the heat flux, and we gave that sum's delta function a Gaussian's standard deviation of 1.5 meV, which is four spacings of the lower half of the modes. The modes have Bose–Einstein statistics, and the structure is frozen at every temperature. Anharmonicity, the long free paths of sound waves, any electrons' heat and a film's interfaces are left out.", "known_error": "It usually reads low, and it failed its check on films. For about 55 bulk oxide glasses at room temperature, it gave a median 0.8 of the measured value, and 0.65 to 1.1 for eight in ten. About a quarter of those were measured as diffusivities, which we multiplied by our own heat capacities. For 19 oxide and nitride films the median was 0.8 too, but that range was 0.5 to 1.6, and it predicted the changes between one laboratory's films no better than assuming none. In–Zn and In–Ga–Zn oxides read 0.45 to 0.75, and no oxide of Hf or Zr could be checked. Other temperatures are nearly unchecked, and the cold values can be much lower still, as Si₃N₄'s was at 100 K.", "at_300_k_w_per_m_k": 1.14, "along_x_y_and_z_at_300_k_w_per_m_k": [1.12, 1.15, 1.14], "by_temperature_w_per_m_k": {"100 K": 0.472, "150 K": 0.718, "200 K": 0.902, "250 K": 1.04, "300 K": 1.14, "400 K": 1.26, "500 K": 1.34, "600 K": 1.38}}, "dielectric_response": {"method": "Perturbation theory in r²SCAN+rVV10 by our DFT code, on a shifted 2×2×2 mesh, with the ions' part from the harmonic modes at Γ. One soft mode can dominate that part in a cell.", "known_error": "These weren't themselves checked against measurements. In 356 oxide cells both constants were a median 2% above those of a method in VASP, whose static constant erred by about 25% against measured oxides. That one was 1.6 to 1.8 times too high for five of nine films with much La or Zr, and only 0.4 to 0.6 of the four highest measured constants, those of Nb₂O₅, SrTa₂O₆, LaLuO₃ and a bismuth borate.", "electronic_dielectric_constant": 2.68, "static_dielectric_constant": 8.2, "mean_born_charges_e": {"Al": 2.72, "Ba": 2.65, "O": -1.79, "Si": 3.14}}, "run_times": ["r²SCAN+rVV10 relaxation, perturbation theory with a field and Allen–Feldman sums in our DFT code (100 atoms): 396 s on 16 vCPUs (AMD EPYC)."]}